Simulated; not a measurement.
{"series": "Core levels after adsorption of compounds of Nb on hydroxylated α-Al₂O₃(0001), with 15.3 bridging OH per nm²", "what_changes": "the ligands", "about": "These values are gathered from the members' own records, and the series may have further members that aren't given here. A pair of members is compared in the methods that have both. The methods disagree on it if two put it in opposite orders, each by more than any stated margin, and it's otherwise too close to tell if one is within that margin. Signs are counted likewise. A percentage is null where the mean size is within the margin. Agreement between methods doesn't show that they're right.", "quantities": [{"quantity": "shift from the substrate's own line, of a surface atom that the species has changed, in eV", "methods_and_checks": ["Plane-wave PAW DFT in VASP 6.6.1, as the difference of total energies with and without a core hole, corrected on a surface for the hole's periodic images. Each functional takes the same structure, which r²SCAN+rVV10 in our DFT code relaxed, mostly from a learned potential's proposal. Each element's binding energies are tied to one measured line, so the functionals' agreement on their size shows little, and it's their changes between members that test them. The runs have a frozen core, and on our test molecules r²SCAN's 2p shifts of Al, Si, P and S were on average 6 to 7% larger than all-electron PySCF's, by up to 0.6 eV, and some metals' were off by as large a share or more. A small shift whose initial- and final-state parts nearly cancel can be off by a larger one. A member with unlike atoms of an element gives the sort that its note names. Unless the quantity names an element, that atom can be of another element from one member to the next, as the one that binds comes first. Outside metals each face has its own zero, its vacuum level, so a change of binding energy between faces includes that of their potentials, and spectra wouldn't show it as it stands. Members can differ in their site and coverage, and their own records have the known errors."], "members": [{"member": "NbF5", "note": "1s of surface O bonded to H and Al, and to Nb of the species; its sort is unchecked against measurements", "r²SCAN": 2.13, "HSE06": 2.21, "PBEsol": 1.98}, {"member": "NbCl5", "note": "1s of surface O bonded to H and Al, and to Nb of the species; its own record has a doubt; its sort is unchecked against measurements", "r²SCAN": 1.51, "HSE06": 1.56, "PBEsol": 1.38}, {"member": "Nb(OEt)5", "note": "1s of surface O bonded to H and Al, and to Nb of the species; its sort is unchecked against measurements", "r²SCAN": 1.73, "HSE06": 1.81, "PBEsol": 1.57}], "agreement": {"margin": 0.1, "all methods": {"on_each_member's_sign": {"agree": 3, "disagree": 0}, "on_each_pair's_order": {"agree": 3, "disagree": 0}}, "HSE06 against r²SCAN": {"on_each_member's_sign": {"agree": 3, "disagree": 0}, "on_each_pair's_order": {"agree": 3, "disagree": 0}, "mean_difference": 0.07, "mean_absolute_difference_as_percent_of_the_mean_size": 3.9, "mean_absolute_difference_in_changes_between_members_as_percent_of_their_mean_size": 4.8}, "PBEsol against r²SCAN": {"on_each_member's_sign": {"agree": 3, "disagree": 0}, "on_each_pair's_order": {"agree": 3, "disagree": 0}, "mean_difference": -0.147, "mean_absolute_difference_as_percent_of_the_mean_size": 8.2, "mean_absolute_difference_in_changes_between_members_as_percent_of_their_mean_size": 4.8}}}, {"quantity": "Nb 3d5/2 binding energy from the clean face's vacuum level, in eV", "methods_and_checks": ["Plane-wave PAW DFT in VASP 6.6.1, as the difference of total energies with and without a core hole, corrected on a surface for the hole's periodic images. Each functional takes the same structure, which r²SCAN+rVV10 in our DFT code relaxed, mostly from a learned potential's proposal. Each element's binding energies are tied to one measured line, so the functionals' agreement on their size shows little, and it's their changes between members that test them. The runs have a frozen core, and on our test molecules r²SCAN's 2p shifts of Al, Si, P and S were on average 6 to 7% larger than all-electron PySCF's, by up to 0.6 eV, and some metals' were off by as large a share or more. A small shift whose initial- and final-state parts nearly cancel can be off by a larger one. A member with unlike atoms of an element gives the sort that its note names. Unless the quantity names an element, that atom can be of another element from one member to the next, as the one that binds comes first. Outside metals each face has its own zero, its vacuum level, so a change of binding energy between faces includes that of their potentials, and spectra wouldn't show it as it stands. Members can differ in their site and coverage, and their own records have the known errors."], "members": [{"member": "NbCl5", "note": "3d5/2 of Nb in NbCl5, bonded to 5 Cl, and to O of the surface; its own record has a doubt; its sort is unchecked against measurements. Its energy was slow to settle, probably as electrons drifted into a level that the hole pulls down, so every functional's value may include some or all of that transfer. Its values, but for PBEsol's, are from a second start, which stops sooner, with less transfer of electrons, and where a transfer is real the first may be the better.", "HSE06": 212.27, "PBEsol": 211.43}, {"member": "Nb(OEt)5", "note": "3d5/2 of Nb in Nb(OEt)5, bonded to 5 O, and to O of the surface; its own record has a doubt; its sort is unchecked against measurements. Its energy was slow to settle, probably as electrons drifted into a level that the hole pulls down, so every functional's value may include some or all of that transfer.", "HSE06": 211.63, "PBEsol": 210.89}]}, {"quantity": "shift of the named atom's line from the free molecule's, in eV", "methods_and_checks": ["Plane-wave PAW DFT in VASP 6.6.1, as the difference of total energies with and without a core hole, corrected on a surface for the hole's periodic images. Each functional takes the same structure, which r²SCAN+rVV10 in our DFT code relaxed, mostly from a learned potential's proposal. Each element's binding energies are tied to one measured line, so the functionals' agreement on their size shows little, and it's their changes between members that test them. The runs have a frozen core, and on our test molecules r²SCAN's 2p shifts of Al, Si, P and S were on average 6 to 7% larger than all-electron PySCF's, by up to 0.6 eV, and some metals' were off by as large a share or more. A small shift whose initial- and final-state parts nearly cancel can be off by a larger one. A member with unlike atoms of an element gives the sort that its note names. Unless the quantity names an element, that atom can be of another element from one member to the next, as the one that binds comes first. Outside metals each face has its own zero, its vacuum level, so a change of binding energy between faces includes that of their potentials, and spectra wouldn't show it as it stands. Members can differ in their site and coverage, and their own records have the known errors."], "members": [{"member": "NbCl5", "note": "3d5/2 of Nb in NbCl5, bonded to 5 Cl, and to O of the surface; counted from free NbCl5's Nb bonded to 5 Cl; its own record has a doubt; its sort is unchecked against measurements. Its energy was slow to settle, probably as electrons drifted into a level that the hole pulls down, so every functional's value may include some or all of that transfer. Its values, but for PBEsol's, are from a second start, which stops sooner, with less transfer of electrons, and where a transfer is real the first may be the better.", "HSE06": -2.44, "PBEsol": -2.7}, {"member": "Nb(OEt)5", "note": "3d5/2 of Nb in Nb(OEt)5, bonded to 5 O, and to O of the surface; counted from free Nb(OEt)5's Nb bonded to 5 O; its own record has a doubt; its sort is unchecked against measurements. Its energy was slow to settle, probably as electrons drifted into a level that the hole pulls down, so every functional's value may include some or all of that transfer.", "HSE06": -0.58, "PBEsol": -0.7}]}]}